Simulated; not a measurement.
{"material": "amorphous Cu₄₄Zr₂₉Ni₁₆B₁₁", "nominal_atomic_percent": {"B": 11.0, "Cu": 44.0, "Ni": 16.0, "Zr": 29.0}, "how_its_cells_were_made": "The learned potential PET-MAD-S 1.6 cooled 6 melts of about 100 atoms (starting temperature 3400 to 3700 K) at 92 to 100 K/ps, with its pressure corrected to DFT's, to 45% of their starting temperature, and then to 300 K in a few ps. VASP, in r²SCAN at one k-point, without spin, then relaxed each glass's atoms and volume at 0 K. So fast a quench leaves more disorder than a real glass has, and the composition may really crystallise or unmix.", "cell": "Number 5 of 6. One cell's values scatter about the glass's.", "atoms_in_the_cell": {"B": 11, "Cu": 43, "Ni": 16, "Zr": 28}, "structure": {"method": "A learned potential's quench, relaxed in r²SCAN by VASP.", "cubic_cell_side_angstrom": 11.1, "positions_angstrom": {"B": [[7.72, 4.02, 10.55], [1.99, 8.91, 2.96], [6.03, 9.02, 1.21], [4.49, 10.52, 6.64], [8.8, 11.09, 10.99], [8.12, 9.83, 3.59], [7.64, 0.45, 7.83], [11.05, 5.07, 9.76], [1.29, 10.51, 2.72], [5.0, 7.86, 1.8], [4.97, 7.39, 8.82]], "Cu": [[1.17, 6.95, 2.75], [5.63, 7.46, 10.81], [1.9, 10.03, 10.36], [3.78, 3.03, 9.66], [9.19, 1.84, 2.07], [9.97, 7.62, 1.2], [0.52, 5.84, 0.78], [2.42, 1.49, 2.57], [5.07, 1.29, 0.16], [9.51, 8.33, 8.56], [5.92, 3.3, 6.1], [7.81, 1.81, 6.14], [9.41, 10.02, 1.79], [5.24, 5.77, 1.86], [2.61, 1.36, 0.01], [8.67, 2.0, 10.69], [3.8, 3.18, 1.02], [8.65, 0.67, 4.03], [3.86, 2.52, 7.3], [10.51, 9.45, 10.53], [4.84, 1.1, 2.76], [0.86, 8.99, 1.25], [7.46, 5.84, 0.54], [0.19, 6.26, 5.02], [0.09, 2.97, 10.09], [0.12, 8.18, 6.75], [8.85, 6.42, 4.9], [2.82, 5.1, 1.9], [9.94, 5.92, 2.91], [0.65, 1.59, 6.58], [1.93, 6.32, 6.68], [5.48, 9.93, 10.59], [3.3, 6.17, 9.02], [4.94, 4.98, 10.59], [8.11, 7.4, 6.9], [2.11, 4.67, 10.57], [3.55, 4.74, 5.85], [9.49, 6.42, 10.28], [1.22, 3.14, 1.15], [2.65, 0.49, 6.74], [5.07, 8.69, 5.53], [4.84, 4.63, 7.95], [0.08, 3.81, 5.86]], "Ni": [[9.05, 10.81, 9.01], [5.79, 0.85, 7.26], [7.41, 8.55, 4.98], [6.96, 0.44, 9.8], [2.27, 2.61, 5.08], [3.69, 8.63, 9.64], [4.44, 1.54, 5.22], [8.01, 4.43, 6.97], [7.32, 5.02, 3.08], [1.61, 1.52, 8.95], [9.19, 4.16, 9.31], [6.71, 2.4, 3.83], [5.56, 9.34, 3.19], [1.69, 8.19, 4.91], [4.51, 6.78, 6.95], [0.62, 10.35, 5.66]], "Zr": [[9.05, 10.09, 6.33], [7.05, 5.97, 8.92], [3.73, 7.21, 3.76], [8.02, 8.8, 10.74], [6.29, 9.26, 7.95], [0.1, 0.63, 0.59], [6.29, 5.89, 5.42], [2.94, 8.76, 7.24], [3.02, 7.22, 0.55], [9.67, 2.17, 7.94], [6.29, 11.0, 4.9], [0.87, 7.35, 9.49], [1.65, 3.95, 8.01], [7.46, 7.62, 2.56], [3.63, 10.04, 1.47], [0.15, 1.2, 3.95], [1.09, 4.25, 3.52], [6.53, 2.76, 8.89], [3.98, 0.24, 8.99], [6.55, 3.27, 1.34], [9.61, 4.2, 0.95], [4.41, 3.66, 3.65], [3.11, 10.5, 4.44], [7.05, 0.04, 1.64], [0.4, 10.53, 8.21], [10.53, 8.8, 3.83], [8.9, 3.67, 4.44], [10.16, 5.75, 7.48]]}}, "density": {"method": "The volume that VASP's r²SCAN gave after the learned potential's quench.", "known_error": "Against 31 measured amorphous metals it was 3% high on average, and its root-mean-square error in a change was 9%.", "g_per_cm3": 7.7}, "resistivity": {"method": "Calculated by the Kubo–Greenwood formula, in r²SCAN without spin, by our plane-wave PAW DFT code, at 500 eV on a shifted 3×3×3 mesh. The formula's delta function is broadened to a half-width of 0.1 eV at 1/e of its height. The conductivity is averaged over the axes. The structure is VASP's relaxed one, with no thermal motion, so the temperature enters only by the Fermi function. Spin–orbit coupling, localisation beyond the cell, and a real sample's impurities, voids and surfaces are left out.", "known_error": "It narrowly missed our bar on 93 measured amorphous metals with under 40% of Mn, Fe and Co. It was about 10% low on average, and the root-mean-square error of the logarithm was 26% (32% among films), against 53% for one constant. By a split made afterwards, the 71 that are based on transition metals give 21% against 28%, with 83% of clearly different pairs in the right order, where our bar is 85%. All ten that measure over 300 µΩ cm came out at 0.4 to 0.7 of that. Only one of the 93 held nitrogen, and none was a boride or phosphide of an early transition metal.", "cautions": ["Some of these results are doubtful; see the notes after them."], "at_300_k_microohm_cm": 209.0, "at_other_broadenings_microohm_cm": {"0.05 eV": 235.0, "0.2 eV": 191.0, "0.4 eV": 179.0}, "notes_on_the_results": {"cautions": ["In this cell, the program found no broadening at which the conductivity is level at 300 K.", "The ten checked alloys that were calculated at over 200 µΩ cm came out at 0.5 to 1.4 of their measured values, and mostly too low."]}}, "density_of_states": {"method": "Our sums over the same levels, in r²SCAN without spin, by our plane-wave PAW DFT code, each broadened by exp(−x²/s²) with s = 0.15 eV, and counting both spins.", "known_error": "It wasn't checked against measurements. A measured Sommerfeld coefficient is larger than the bare one, by the electrons' coupling to vibrations and spins.", "at_the_fermi_level_per_ev_and_atom": 0.56}, "run_times": ["r²SCAN ground state and Kubo–Greenwood sums in our DFT code (98 atoms): 276 s on 16 vCPUs (AMD EPYC)."]}